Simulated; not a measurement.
{"formula": "FeC2O4·2H2O", "space_group": "C2/c", "property": "refractive index and optical absorption", "method": {"name": "r²SCAN+U+rVV10 by independent particles, moved to HSE06's gap, without excitons, local fields, phonons or spin–orbit coupling", "program": "dft", "known_error": "We have no test on magnets, and in our tests on 54 other crystals with direct gaps over 1.2 eV, it missed the refractive index measured below the gap by 3% on average."}, "notes": ["In a magnet one shift for all transitions is crude, and those within an ion's own shell, which colour many such crystals, are missing. Local fields would lower the index and the absorption most for light polarised perpendicular to its chains.", "The onsets share the error of HSE06's gap. In our tests on 44 magnetic insulators of 3d metals, HSE06 missed the measured gap, mostly an edge of absorption, by 0.7 eV on average, and was usually too wide.", "The remaining notes are on the crystal's structure and ground state.", "In our tests on oxides, the gap in r²SCAN with a U missed measured ones by 0.5 eV on average, and was about as often too wide as too narrow.", "r²SCAN+U+rVV10 can choose the wrong magnetic order, or give one to a crystal that really has none."], "caution": "The crystal's structure or ground state is in some doubt; see the notes after the results.", "values": {"refractive_index_at_long_wavelengths": 1.64, "electronic_permittivity": 2.7, "refractive_index_at_589_nm": 1.67, "refractive_index_at_589_nm_by_polarisation": {"at 3° from a": 1.52, "nearly perpendicular to the ab plane": 1.64, "along b": 1.82}, "birefringence_at_long_wavelengths": 0.281, "birefringence_at_589_nm": 0.302, "abbe_number": 39, "onset_of_direct_absorption_at_1_per_μm_eV": 4.15, "onset_above_band_gap_eV": 1.33, "onset_of_direct_absorption_at_10_per_μm_eV": 5.72, "direct_absorption_at_589_nm_per_μm": 0, "efficiency_of_an_ideal_solar_cell_0.5_μm_thick_by_direct_absorption_percent": 0.8}, "structure": {"cell": {"a": 11.026, "b": 5.555, "c": 9.374, "beta": 124.17}, "sites": [["Fe", "4e", 0, 0.0571, 0.25], ["H", "8f", 0.1729, 0.1575, 0.1445], ["H", "8f", 0.2731, -0.123, 0.8472], ["C", "8f", 0.051, 0.4418, 0.8499], ["O", "8f", 0.0878, 0.3568, 0.4232], ["O", "8f", 0.0882, 0.24, 0.9217], ["O", "8f", 0.1891, 0.0576, 0.2396]], "relaxed_in": "r²SCAN+U+rVV10 (U = 2.5 eV on Fe)", "starting_structure": "a measured one from the Crystallography Open Database"}, "ground_state": {"method": "r²SCAN+U+rVV10", "program": "dft", "energy_above_hull_meV_per_atom": 41, "magnetic_order": "antiferromagnetic"}, "notes_on_the_results": {"notes": ["Every transition is moved up by 0.82 eV, which makes the least direct gap 2.84 eV, as in HSE06. The band gap in HSE06 is 2.82 eV, and without phonons nothing is absorbed between the two.", "The transition across r²SCAN+U+rVV10's least direct gap is forbidden or nearly so: its Kane energy 2|p|²/m is under 0.01 eV. No transition at that point up to 3.0 eV higher has a mean Kane energy of 1 eV.", "Direct absorption that is under 1 per μm, but can still matter in a thick piece, begins at the least direct gap of 2.84 eV.", "Some polarisation reaches 1 per μm at 3.14 eV, and each has done so by 5.21 eV. But they don't all reach it at once until 5.40 eV.", "Up to 10 eV, the mean ε₂, smoothed by 0.1 eV, has 5 peaks, of which the lowest in energy and the most prominent are 0.28 at 4.3 eV, 2.3 at 6.1 eV, 1.1 at 8.2 eV and 2.6 at 9.2 eV.", "Sunlight (AM1.5G) offers 3.0 mA/cm² above the band gap of 2.82 eV, of which a film 500 nm thick on a mirror, with no reflection at its front, absorbs 0.3. With only the radiative loss of a perfect absorber with that gap, a film's efficiency would be 0.8%.", "The remaining notes are on the crystal's structure and ground state.", "Its volume ends 8% smaller and its cell's a ends 9% shorter than in the measured structure from which it began. The calculation leaves out thermal and zero-point expansion."]}, "run_times": {"this_property": ["HSE06 single point with band energies (52 atoms, 20 k-points, bands at 6 k-points, spin-polarised): 2.5 min on 16 vCPUs (AMD EPYC).", "r²SCAN+U+rVV10 single point with independent-particle optics, 2 runs (52 atoms, 96 k-points, spin-polarised): 2.0 min (1 k-point for the optics, 87 empty bands) and 71 min (140 empty bands, k·p interpolation between the k-points) on 16 vCPUs (AMD EPYC).", "Together these used 20 vCPU-hours."]}}